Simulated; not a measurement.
{"formula": "Li2CeFeH8", "space_group": "P2/m", "property": "band gap", "method": {"name": "HSE06, without phonons or spin–orbit coupling", "program": "dft", "known_error": "In our tests on 44 magnetic insulators of 3d metals, HSE06 missed the measured gap, mostly an edge of absorption, by 0.7 eV on average, and was usually too wide."}, "notes": ["HSE06 can open a false gap in a magnetic chalcogenide, pnictide or intermetallic compound of V, Cr, Fe, Co or Ni that is really a metal, or make a real gap far too wide: in one of our tests three times the measured one.", "The remaining notes are on the crystal's structure and ground state.", "r²SCAN leaves the 4f electron of trivalent Ce at the Fermi level, which can make an insulator a metal. A partly filled 4f shell has several states in r²SCAN, and a calculation can end in one that is up to 0.1 eV per atom above the lowest.", "r²SCAN can give a metal moments that are too large, or that the real one lacks, and can choose the wrong order."], "caution": "The crystal's structure or ground state is in some doubt; see the notes after the results.", "values": {"band_gap_eV": 1.53, "gap_type": "direct", "valence_top_at": "Γ", "conduction_bottom_at": "Γ", "least_direct_gap_eV": 1.53}, "structure": {"cell": {"a": 4.583, "b": 4.405, "c": 5.301, "beta": 104.3}, "sites": [["Li", "2m", 0.4478, 0, 0.7312], ["Ce", "1b", 0, 0.5, 0], ["Fe", "1h", 0.5, 0.5, 0.5], ["H", "2m", 0.2094, 0, 0.9547], ["H", "2n", 0.4523, 0.5, 0.7865], ["H", "4o", 0.2559, 0.2483, 0.4042]], "relaxed_in": "r²SCAN", "starting_structure": "a calculated one from the Alexandria database"}, "ground_state": {"method": "r²SCAN", "program": "dft", "energy_above_hull_meV_per_atom": 56, "band_gap_eV": 0.0, "magnetic_order": "ferrimagnetic", "kind_of_order_is_decided_in_this_method": false}, "notes_on_the_results": {"notes": ["Both edges belong to the spin of the positive moments.", "The structure was relaxed as a metal's, since r²SCAN leaves it no gap.", "The remaining notes are on the crystal's structure and ground state.", "The ground state's bands, in r²SCAN, touch or overlap only slightly, and that functional can close a real gap."]}, "run_times": {"this_property": ["HSE06 single point with band energies (12 atoms, 144 k-points, bands at 9 k-points, spin-polarised): 15 min on 16 vCPUs (Intel Xeon)."]}}